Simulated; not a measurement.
{"formula": "BaMoO4", "space_group": "I4_1/a", "property": "how the gap and the moments change with volume and pressure", "method": {"name": "a calculation under pressure, starting from the crystal as relaxed in vdW-DF-cx", "program": "VASP 6.6.1", "run_in": "vdW-DF-cx", "as_run": ["VASP calculated the response to pressure, in vdW-DF-cx."], "in_general": "The crystal is held at 2% less and more volume, or 1% if its gap is narrow, with its shape and atoms relaxed, in the ground state's own method and magnetic order. The gap is that method's own, and not a hybrid's. No slope counts where the two sides differ widely, as when another band edge or spin state takes over. Our DFT code or VASP gives each cell's forces, stress, moments and levels. Our DFT code relaxes the atoms, and our own scripts do so for VASP, whose stress they correct for its cutoff. They also choose the cells and take differences."}, "values": {"gap's_slope_with_the_logarithm_of_the_volume_in_eV": -0.02, "gap's_slope_with_pressure_in_meV_per_GPa": 0.3, "least_direct_gap's_slope_with_the_logarithm_of_the_volume_in_eV": -0.02, "growth_of_the_moments_for_1%_more_volume_in_%": null, "bulk_modulus_under_hydrostatic_pressure_in_GPa": 62}, "structure": {"origin_choice": 2, "cell": {"a": 5.585, "c": 12.694}, "sites": [["Ba", "4a", 0, 0.25, 0.125], ["Mo", "4b", 0, 0.25, 0.625], ["O", "16f", 0.1232, 0.0161, 0.7032]], "relaxed_in": "vdW-DF-cx", "starting_structure": "a measured one from the Crystallography Open Database"}, "notes_on_the_results": {"notes": ["VASP calculated the response to pressure, in vdW-DF-cx.", "Under pressure: with 2% less and more volume (steps of 0.02 in ln V), and the shape and atoms relaxed, the pressure changes by +1.30 and −1.18 GPa, which is a bulk modulus of 62.0 GPa. Each 1% of volume changes a by 0.28% and c by 0.44%.", "The vdW-DF-cx gap changes by +1 meV when squeezed and by 0 meV when stretched, so dE/d ln V is −0.02 eV and dE/dP is 0.3 meV per GPa.", "The gap stays direct, so the least direct gap has the same slope."]}, "run_times": {"this_calculation": ["The learned potential PET-OMat, finite-difference Hessian to precondition DFT's relaxation, 7 runs (12 atoms): 8 to 10 s each on 4 vCPUs (AMD EPYC), summing to 64 s.", "VASP, vdW-DF-cx relaxation in a fixed cell, 7 runs (12 atoms, 200 k-points): from 1.7 min (1 step) to 4.7 min (3 steps) on 16 vCPUs (AMD EPYC), summing to 23 min.", "VASP, vdW-DF-cx single point with band energies, 3 runs (12 atoms, 4×4×4 k-mesh): from 75 s (bands at 24 k-points) to 2.3 min (bands at 44 k-points) on 16 vCPUs, summing to 5.0 min.", "Together these used 7.6 vCPU-hours."]}}